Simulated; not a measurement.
{"formula": "Tl6SI4", "space_group": "P4/mnc", "property": "orbital make-up of the electronic states", "method": {"name": "r²SCAN+rVV10, with Löwdin's projections of the states", "program": "our DFT code", "known_error": "In our tests on 61 crystals, our DFT code and VASP agreed within 0.05 eV on a centre and 1 point on a share nine times in ten, but another choice of orbitals often changes a share by 10 to 60% of itself, and typically moves a centre by 0.1 eV, or by 0.3 for an early metal's d and 0.7 for a metal's p."}, "notes": ["Our DFT code projects the states on free atoms' orbitals, made orthogonal by Löwdin's method, and our own script averages over energy, so counts and shares are approximate.", "A shell's centre is the mean energy of the middle 80% of its filled states, over all its element's atoms, and its marks are the means around their 10% and 90% points. Its count includes its share of the bonds, so a formally empty shell has one too.", "Energies are from the valence-band top, and states are counted down to −17 eV. A shell may have gaps between its marks, so its centre is a mean and needn't be a level. Weight in a distant band can pull a mark far out, and the centre too.", "The shares of the highest filled and the lowest empty state are means over any states that are degenerate with them. Those within 0.3 eV can differ, since a flatter band nearby can outweigh that state.", "The rest of the states lies in shells that aren't named, such as most elements' outer s, or in no orbital, as between the atoms.", "These states are calculated without spin–orbit coupling, which would split I 5p and Tl 6p.", "The remaining notes are on the crystal's structure and ground state.", "Without spin–orbit coupling, the gap in r²SCAN+rVV10 of a halide of Tl or Pb is typically about 10% too narrow.", "With spin–orbit coupling a gap in r²SCAN+rVV10 is usually too narrow, so it needn't be nearer the real one than the gap without."], "caution": "The crystal's structure or ground state is in some doubt; see the notes after the results.", "structure": {"cell": {"a": 9.123, "c": 9.635}, "sites": [["Tl", "4e", 0, 0, 0.2999], ["Tl", "8h", 0.1086, 0.3106, 0], ["S", "2a", 0, 0, 0], ["I", "8g", 0.1623, 0.6623, 0.25]], "relaxed_in": "r²SCAN+rVV10", "starting_structure": "a measured one from the Crystallography Open Database"}, "values": {"filled_shells": {"Tl 6s": {"electrons_per_atom": 1.9, "centre_eV": -4.4, "lower_mark_eV": -5.8, "upper_mark_eV": -0.9}, "Tl 6p": {"electrons_per_atom": 1.0, "centre_eV": null, "lower_mark_eV": null, "upper_mark_eV": -0.9}, "S 3p": {"electrons_per_atom": 4.6, "centre_eV": -1.6, "lower_mark_eV": -5.3, "upper_mark_eV": -0.6}, "I 5p": {"electrons_per_atom": 5.2, "centre_eV": -1.99, "lower_mark_eV": -4.1, "upper_mark_eV": -0.9}}, "shares_within_0.3_eV_of_the_valence_band_top_percent": {"Tl 6s": 32, "I 5p": 31, "S 3p": 26, "Tl 6p": 10, "the rest": 1}, "shares_within_0.3_eV_of_the_conduction_band_bottom_percent": {"Tl 6p": 78, "Tl 6s": 4, "I 5p": 2, "S 3p": 2, "the rest": 15}, "shares_of_the_highest_filled_state_percent": {"Tl 6s": 35, "I 5p": 34, "S 3p": 24, "Tl 6p": 7, "the rest": 1}, "shares_of_the_lowest_empty_state_percent": {"Tl 6p": 80, "Tl 6s": 3, "the rest": 16}}, "ground_state": {"method": "r²SCAN+rVV10", "program": "our DFT code", "energy_above_hull_meV_per_atom": 0, "magnetic_order": "none"}, "notes_on_the_results": {"notes": ["Part of Tl 6p lies far down, among the s bands, which pull its lower mark down to −12.4 eV, and can pull its centre too, which comes out at −3.81 eV, so neither is given as a value.", "The remaining notes are on the crystal's structure and ground state.", "The ground state's band edges weren't searched for again with spin–orbit coupling, so its gap with that may be too wide."]}, "run_times": {"this_property": ["Our DFT code, r²SCAN+rVV10 single point with density of states (22 atoms, 3×3×3 k-mesh, 6×6×6 k-mesh for the density of states): 48 s on 16 vCPUs (AMD EPYC)."]}}